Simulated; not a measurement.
{"material": "amorphous HfO₂ on monolayer WSe₂", "family": "amorphous insulators on monolayer channels", "design": {"channel": "WSe2", "host": "Hf", "guest": "Hf", "share": 0.4, "nitrogen": 0}, "what": "one periodic stack of amorphous HfO₂ and monolayer WSe₂, with two interfaces", "formula": "Hf39W12H8O82Se24", "method": "A stack is periodic, with one perfect trigonal prismatic sheet of 12 formula units between the two faces of a film of the insulator. The film was melted and quenched alone by the learned potential PET-MAD, with every mass set to 25 u, and four hydrogens on each face, which extra anions balance (two H₂O in an oxide). Restraints kept it within 21 Å, the anions apart, and each hydrogen on an anion near its face. That potential, with D3's dispersion, laid the sheet on the film and set the stack's height. Then r²SCAN+rVV10 relaxed its atoms for up to about eight steps at Γ, and r²SCAN at one other k-point lined up the sheet and the film's middle by the potentials at their atoms. The insulator's edges are medians over 6 cells of the glass alone, which PET-MAD quenched and r²SCAN relaxed. They are from PBE0 with 1/ε∞ of exact exchange, in one snapshot of PET-MAD's zero-point and 300 K vibrations. The sheet is cut from the 2H crystal, as r²SCAN+rVV10 relaxes that. Its edges are the free sheet's in HSE06, each moved as spin–orbit coupling moves r²SCAN's. The code is our DFT code, but for the crystal, the spin–orbit shifts and the glass's ε∞, which are VASP's.", "check_against_measurements": {"summary": "This method failed its check, against 20 barriers for holes by photoemission on MoS₂ and WS₂ of one or more layers. A change of insulator was 1.31 eV off (root mean square), where 0.5 was allowed and predicting no change gives 1.28. The values were 1.0 eV off, and the worst, one each of TiO₂ and ZnO, 2.5 eV. Three changes of channel on silica were 0.95 eV off, against 0.57. Six conduction edges by internal photoemission were from 0.4 eV too low to 1.4 eV too high. These figures are from before hydrogen was tethered to the anions in the melt. The channel's gap, which the barrier for electrons subtracts, is unchecked, as are the density, the permittivity and the bonds.", "properties": {}}, "caveats": ["The barriers rest on the dipoles of the film's faces, which the potential and the assumed amount of hydrogen set, and the standard errors leave that out. The potential feels no long-range field, and nothing keeps a film unpolarised. So a stack's barriers are for the film's middle, between faces whose own can differ by 2 eV. An insulator that is grown on a sheet may meet it quite differently, and its screening of the sheet's gap isn't included.", "A stack has a gap if r²SCAN gives it over 0.3 eV at its one k-point. The others are averaged in, and the mean is unsound if they are the majority.", "By our own rule, a cell is partly crystallised if its cations' strongest Bragg peak is over half a perfect crystal's. Glassy ones have 0.15 to 0.4 of it, and some lie between.", "The hybrid's gaps of these glasses can miss those of real films by about 2 eV either way. Silica's is 9.9 eV against a measured 8.9 (Afanas'ev and Stesmans, 2000).", "The quick quench leaves defects in some films, such as molecules of water, or silicon with under four anions."], "this_stack": {"electron_barrier_ev": 1.565, "hole_barrier_ev": 2.905, "r2scan_gap_at_one_k_point_ev": 2.293}, "mean_of_all_stacks": {"electron_barrier_ev": 1.555, "hole_barrier_ev": 2.914, "percent_with_a_gap": 100.0}, "partly_crystallised": false, "strongest_bragg_peak_of_the_cations": 0.288, "closest_pair_across_without_hydrogen": {"atoms": "Se–O", "angstrom": 2.92}, "hydrogens_on_no_anion": 0, "quench_ps": 13.8, "structure_from_learned_potential": {"lattice_angstrom": [[11.424, 0.0, 0.0], [-5.712, 9.894, 0.0], [0.0, 0.0, 23.303]], "sites_fractional": [["W", 0.1745, 0.6799, 0.0668], ["Se", 0.8421, 0.3468, 0.9951], ["Se", 0.8405, 0.3467, 0.1382], ["W", 0.3419, 0.0141, 0.0659], ["Se", 0.0081, 0.6799, 0.9953], ["Se", 0.0067, 0.6795, 0.1372], ["W", 0.1745, 0.1814, 0.0667], ["Se", 0.8403, 0.8472, 0.9957], ["Se", 0.8413, 0.8468, 0.1383], ["W", 0.3406, 0.5132, 0.0675], ["Se", 0.0067, 0.1797, 0.996], ["Se", 0.0078, 0.1803, 0.1385], ["W", 0.5071, 0.8465, 0.0677], ["Se", 0.1745, 0.513, 0.9957], ["Se", 0.1739, 0.5135, 0.1384], ["W", 0.5076, 0.347, 0.0663], ["Se", 0.1742, 0.0138, 0.995], ["Se", 0.1747, 0.0143, 0.1365], ["W", 0.6738, 0.6805, 0.0672], ["Se", 0.3408, 0.3477, 0.9952], ["Se", 0.3417, 0.3463, 0.1384], ["W", 0.8404, 0.0134, 0.0673], ["Se", 0.5065, 0.68, 0.9965], ["Se", 0.5075, 0.6799, 0.139], ["W", 0.675, 0.1805, 0.0663], ["Se", 0.3415, 0.8462, 0.9953], ["Se", 0.3403, 0.8481, 0.138], ["W", 0.8409, 0.5127, 0.0664], ["Se", 0.5084, 0.1807, 0.9946], ["Se", 0.5087, 0.1811, 0.1366], ["W", 0.0069, 0.8467, 0.0662], ["Se", 0.6749, 0.5138, 0.9957], ["Se", 0.6741, 0.5131, 0.1378], ["W", 0.0075, 0.3468, 0.0671], ["Se", 0.6733, 0.012, 0.9963], ["Se", 0.6741, 0.0143, 0.1386], ["O", 0.7526, 0.9742, 0.3254], ["Hf", 0.2754, 0.9103, 0.7744], ["O", 0.659, 0.2885, 0.6268], ["O", 0.6253, 0.0468, 0.5886], ["O", 0.6075, 0.4937, 0.6145], ["O", 0.3208, 0.1013, 0.7532], ["O", 0.9498, 0.9589, 0.6543], ["O", 0.1074, 0.2965, 0.8606], ["O", 0.1568, 0.3427, 0.4301], ["O", 0.5374, 0.7233, 0.7868], ["Hf", 0.9451, 0.1274, 0.5894], ["O", 0.9059, 0.3776, 0.4357], ["Hf", 0.6307, 0.6186, 0.8053], ["O", 0.6694, 0.4498, 0.7213], ["Hf", 0.5052, 0.2889, 0.5831], ["O", 0.1202, 0.2171, 0.6372], ["O", 0.7756, 0.572, 0.4971], ["O", 0.3398, 0.5037, 0.3212], ["O", 0.4597, 0.3711, 0.5143], ["Hf", 0.5371, 0.6338, 0.6126], ["O", 0.9419, 0.2286, 0.359], ["O", 0.1197, 0.5051, 0.3372], ["O", 0.5039, 0.9131, 0.4986], ["Hf", 0.224, 0.9997, 0.5312], ["Hf", 0.4268, 0.9052, 0.5859], ["O", 0.3673, 0.0817, 0.2454], ["O", 0.875, 0.4117, 0.6964], ["O", 0.4312, 0.7342, 0.5814], ["Hf", 0.6815, 0.776, 0.3572], ["O", 0.8137, 0.7929, 0.7653], ["Hf", 0.8394, 0.7858, 0.5158], ["O", 0.283, 0.7031, 0.4308], ["O", 0.4503, 0.9606, 0.8115], ["O", 0.9245, 0.6549, 0.6982], ["O", 0.9753, 0.6524, 0.39], ["O", 0.8774, 0.9677, 0.539], ["O", 0.5087, 0.7564, 0.3906], ["O", 0.7887, 0.5741, 0.8189], ["O", 0.7393, 0.74, 0.433], ["O", 0.1301, 0.4312, 0.7377], ["O", 0.1248, 0.8336, 0.8282], ["O", 0.6769, 0.2785, 0.85], ["Hf", 0.2748, 0.3835, 0.5101], ["O", 0.2456, 0.8171, 0.5354], ["Hf", 0.3509, 0.9372, 0.296], ["O", 0.5929, 0.4462, 0.3928], ["O", 0.4231, 0.085, 0.5554], ["Hf", 0.712, 0.123, 0.3504], ["O", 0.6506, 0.6779, 0.8849], ["Hf", 0.9319, 0.4625, 0.3556], ["O", 0.8555, 0.7092, 0.5951], ["O", 0.4074, 0.5997, 0.6847], ["Hf", 0.0784, 0.5702, 0.7053], ["O", 0.7363, 0.1017, 0.4329], ["O", 0.3851, 0.7876, 0.2803], ["O", 0.2253, 0.1641, 0.4997], ["O", 0.65, 0.2897, 0.5081], ["Hf", 0.466, 0.2949, 0.7366], ["Hf", 0.4278, 0.7092, 0.4849], ["O", 0.0023, 0.0755, 0.4174], ["O", 0.099, 0.8963, 0.7232], ["O", 0.5421, 0.3412, 0.2715], ["Hf", 0.1601, 0.3437, 0.3435], ["O", 0.6027, 0.625, 0.3067], ["O", 0.0731, 0.266, 0.5295], ["Hf", 0.6614, 0.1264, 0.6709], ["Hf", 0.1504, 0.7693, 0.4428], ["O", 0.273, 0.2974, 0.7287], ["Hf", 0.4843, 0.4326, 0.3269], ["O", 0.9924, 0.5646, 0.7841], ["Hf", 0.78, 0.4981, 0.6459], ["O", 0.7271, 0.0136, 0.8627], ["Hf", 0.1333, 0.608, 0.5669], ["O", 0.305, 0.2736, 0.3648], ["O", 0.468, 0.9472, 0.6718], ["O", 0.1113, 0.9823, 0.3482], ["O", 0.5173, 0.0448, 0.3411], ["O", 0.2099, 0.8077, 0.3536], ["O", 0.3907, 0.2362, 0.6526], ["O", 0.8329, 0.1168, 0.6593], ["O", 0.3539, 0.4523, 0.5929], ["O", 0.8421, 0.2047, 0.5304], ["Hf", 0.1658, 0.104, 0.6941], ["O", 0.9229, 0.5843, 0.2863], ["Hf", 0.3276, 0.6705, 0.3474], ["O", 0.1757, 0.9969, 0.6146], ["Hf", 0.6457, 0.1124, 0.5069], ["Hf", 0.5917, 0.5276, 0.466], ["Hf", 0.4735, 0.7835, 0.7236], ["O", 0.8726, 0.8338, 0.3155], ["O", 0.2641, 0.9845, 0.443], ["O", 0.0923, 0.1911, 0.287], ["Hf", 0.2009, 0.1119, 0.4141], ["O", 0.1322, 0.4912, 0.634], ["Hf", 0.9593, 0.0411, 0.332], ["O", 0.2492, 0.5519, 0.5199], ["Hf", 0.7917, 0.4077, 0.7766], ["Hf", 0.6465, 0.0921, 0.8125], ["O", 0.8517, 0.2557, 0.792], ["Hf", 0.2436, 0.4127, 0.6678], ["Hf", 0.8137, 0.9397, 0.7137], ["O", 0.0415, 0.602, 0.4922], ["O", 0.6653, 0.9913, 0.7407], ["O", 0.2701, 0.7403, 0.7376], ["O", 0.4968, 0.4228, 0.7997], ["Hf", 0.0295, 0.2668, 0.7856], ["Hf", 0.9547, 0.2237, 0.4541], ["O", 0.146, 0.8451, 0.2519], ["O", 0.4182, 0.5347, 0.4541], ["O", 0.0037, 0.0951, 0.7499], ["O", 0.1357, 0.7211, 0.6362], ["Hf", 0.9561, 0.7302, 0.7831], ["O", 0.9163, 0.4925, 0.584], ["O", 0.7682, 0.309, 0.3227], ["O", 0.6131, 0.6866, 0.5305], ["Hf", 0.8453, 0.4473, 0.5048], ["O", 0.6115, 0.2059, 0.7422], ["O", 0.644, 0.7976, 0.6682], ["O", 0.0367, 0.8482, 0.4969], ["Hf", 0.0203, 0.8166, 0.6427], ["Hf", 0.0183, 0.7823, 0.3208], ["H", 0.6194, 0.3321, 0.2825], ["H", 0.9088, 0.5587, 0.2464], ["H", 0.4303, 0.1781, 0.2513], ["H", 0.1539, 0.9147, 0.2258], ["H", 0.6104, 0.294, 0.8684], ["H", 0.6953, 0.6467, 0.9104], ["H", 0.699, 0.9215, 0.8727], ["H", 0.0842, 0.2596, 0.8988]]}, "structure_after_r2scan": {"lattice_angstrom": [[11.424, 0.0, 0.0], [-5.712, 9.894, 0.0], [0.0, 0.0, 23.303]], "sites_fractional": [["W", 0.1713, 0.7098, 0.0698], ["Se", 0.8388, 0.3765, 0.9979], ["Se", 0.8377, 0.3766, 0.142], ["W", 0.3381, 0.0431, 0.0694], ["Se", 0.0043, 0.7097, 0.9979], ["Se", 0.0028, 0.7084, 0.1405], ["W", 0.1717, 0.2107, 0.0703], ["Se", 0.8371, 0.877, 0.9983], ["Se", 0.8381, 0.8767, 0.1422], ["W", 0.3381, 0.5435, 0.0707], ["Se", 0.0041, 0.2099, 0.9993], ["Se", 0.0045, 0.2103, 0.142], ["W", 0.5044, 0.8764, 0.0704], ["Se", 0.1719, 0.5432, 0.9985], ["Se", 0.1714, 0.5441, 0.1424], ["W", 0.5036, 0.3763, 0.0698], ["Se", 0.1708, 0.0438, 0.9981], ["Se", 0.1714, 0.0433, 0.1409], ["W", 0.6711, 0.7105, 0.0704], ["Se", 0.3373, 0.3773, 0.9983], ["Se", 0.3384, 0.3766, 0.1425], ["W", 0.8372, 0.0429, 0.0705], ["Se", 0.5041, 0.7099, 0.9987], ["Se", 0.5049, 0.7103, 0.1425], ["W", 0.6719, 0.2105, 0.0697], ["Se", 0.3382, 0.876, 0.9979], ["Se", 0.3379, 0.877, 0.1412], ["W", 0.8377, 0.5423, 0.0696], ["Se", 0.505, 0.2102, 0.9977], ["Se", 0.505, 0.2103, 0.1402], ["W", 0.0036, 0.8765, 0.0696], ["Se", 0.6711, 0.5425, 0.9994], ["Se", 0.6709, 0.5427, 0.1418], ["W", 0.0049, 0.3775, 0.0704], ["Se", 0.6708, 0.043, 0.9987], ["Se", 0.6707, 0.0438, 0.1423], ["O", 0.7545, 0.967, 0.3249], ["Hf", 0.275, 0.8989, 0.7707], ["O", 0.6575, 0.2796, 0.6258], ["O", 0.6249, 0.0406, 0.5884], ["O", 0.6076, 0.4856, 0.613], ["O", 0.32, 0.0916, 0.7526], ["O", 0.9524, 0.9504, 0.653], ["O", 0.1069, 0.2813, 0.8592], ["O", 0.1578, 0.3379, 0.4291], ["O", 0.5402, 0.7151, 0.785], ["Hf", 0.9473, 0.1206, 0.5878], ["O", 0.9089, 0.3729, 0.4352], ["Hf", 0.6329, 0.6109, 0.8052], ["O", 0.668, 0.4391, 0.7205], ["Hf", 0.5041, 0.281, 0.583], ["O", 0.1229, 0.2087, 0.6355], ["O", 0.7768, 0.5657, 0.4964], ["O", 0.3431, 0.4958, 0.3213], ["O", 0.458, 0.3608, 0.5133], ["Hf", 0.5365, 0.6277, 0.6119], ["O", 0.9435, 0.2257, 0.3576], ["O", 0.1231, 0.4981, 0.3354], ["O", 0.506, 0.9064, 0.498], ["Hf", 0.2241, 0.9913, 0.5299], ["Hf", 0.4275, 0.8981, 0.5855], ["O", 0.3709, 0.0794, 0.2472], ["O", 0.8706, 0.3977, 0.6955], ["O", 0.4313, 0.7272, 0.5803], ["Hf", 0.6839, 0.769, 0.3565], ["O", 0.8143, 0.7815, 0.763], ["Hf", 0.8404, 0.7783, 0.514], ["O", 0.2837, 0.6942, 0.4292], ["O", 0.4533, 0.9367, 0.8016], ["O", 0.9253, 0.6439, 0.6964], ["O", 0.9791, 0.6429, 0.3884], ["O", 0.8817, 0.9613, 0.5376], ["O", 0.5107, 0.7489, 0.3899], ["O", 0.7881, 0.5628, 0.8176], ["O", 0.7402, 0.7324, 0.4322], ["O", 0.1281, 0.4202, 0.7357], ["O", 0.128, 0.8211, 0.8255], ["O", 0.6766, 0.2626, 0.8493], ["Hf", 0.2753, 0.3764, 0.5086], ["O", 0.2476, 0.8103, 0.534], ["Hf", 0.3532, 0.929, 0.2944], ["O", 0.5917, 0.4348, 0.3936], ["O", 0.4238, 0.0786, 0.5539], ["Hf", 0.7136, 0.1159, 0.3489], ["O", 0.6555, 0.681, 0.8831], ["Hf", 0.9348, 0.4528, 0.354], ["O", 0.8541, 0.7034, 0.5939], ["O", 0.4063, 0.5934, 0.6836], ["Hf", 0.0774, 0.5587, 0.7033], ["O", 0.7364, 0.0985, 0.4316], ["O", 0.3877, 0.779, 0.2787], ["O", 0.2228, 0.1545, 0.4987], ["O", 0.6533, 0.2849, 0.5076], ["Hf", 0.4642, 0.2859, 0.7371], ["Hf", 0.4297, 0.703, 0.4832], ["O", 0.0035, 0.0709, 0.4152], ["O", 0.1002, 0.8855, 0.7213], ["O", 0.5492, 0.3361, 0.2723], ["Hf", 0.1619, 0.3368, 0.3424], ["O", 0.6047, 0.6159, 0.3077], ["O", 0.0743, 0.2617, 0.5284], ["Hf", 0.6648, 0.1204, 0.6703], ["Hf", 0.153, 0.7615, 0.4408], ["O", 0.2735, 0.2896, 0.7277], ["Hf", 0.4863, 0.4234, 0.3273], ["O", 0.9905, 0.5524, 0.7822], ["Hf", 0.778, 0.4875, 0.6453], ["O", 0.7134, 0.9904, 0.8638], ["Hf", 0.1355, 0.6008, 0.5657], ["O", 0.3052, 0.2645, 0.3645], ["O", 0.4683, 0.9403, 0.6714], ["O", 0.1096, 0.9725, 0.3481], ["O", 0.5184, 0.0344, 0.3404], ["O", 0.2122, 0.8022, 0.3521], ["O", 0.3898, 0.2267, 0.6524], ["O", 0.8351, 0.1088, 0.6573], ["O", 0.3546, 0.4449, 0.5918], ["O", 0.8414, 0.192, 0.5298], ["Hf", 0.1669, 0.095, 0.6925], ["O", 0.9281, 0.5758, 0.2845], ["Hf", 0.3302, 0.6623, 0.3457], ["O", 0.1773, 0.9862, 0.6132], ["Hf", 0.646, 0.106, 0.5065], ["Hf", 0.5909, 0.5179, 0.4663], ["Hf", 0.4735, 0.7788, 0.7248], ["O", 0.8734, 0.8238, 0.3149], ["O", 0.2651, 0.9763, 0.4419], ["O", 0.094, 0.1832, 0.2862], ["Hf", 0.201, 0.1024, 0.4131], ["O", 0.1315, 0.4809, 0.632], ["Hf", 0.9604, 0.032, 0.3301], ["O", 0.2522, 0.5462, 0.5186], ["Hf", 0.7896, 0.3947, 0.7762], ["Hf", 0.6479, 0.0774, 0.8119], ["O", 0.8517, 0.2407, 0.79], ["Hf", 0.2444, 0.4053, 0.6667], ["Hf", 0.8146, 0.9291, 0.712], ["O", 0.0438, 0.5962, 0.4917], ["O", 0.6711, 0.9844, 0.739], ["O", 0.2644, 0.7258, 0.7346], ["O", 0.497, 0.4157, 0.7995], ["Hf", 0.031, 0.2563, 0.7843], ["Hf", 0.9557, 0.2176, 0.4529], ["O", 0.1484, 0.8468, 0.2512], ["O", 0.42, 0.5275, 0.4528], ["O", 0.0041, 0.0854, 0.7482], ["O", 0.1365, 0.7128, 0.6344], ["Hf", 0.9564, 0.7182, 0.7819], ["O", 0.9158, 0.4847, 0.5834], ["O", 0.7672, 0.3021, 0.3222], ["O", 0.6125, 0.6789, 0.5297], ["Hf", 0.8476, 0.4429, 0.5037], ["O", 0.6119, 0.1963, 0.7419], ["O", 0.6449, 0.79, 0.6668], ["O", 0.0376, 0.84, 0.4956], ["Hf", 0.0198, 0.8069, 0.6411], ["Hf", 0.0188, 0.7728, 0.319], ["H", 0.6259, 0.3267, 0.2846], ["H", 0.8975, 0.5427, 0.2463], ["H", 0.4379, 0.1749, 0.2532], ["H", 0.1626, 0.9267, 0.2305], ["H", 0.622, 0.2813, 0.875], ["H", 0.6933, 0.6499, 0.9123], ["H", 0.6927, 0.8996, 0.8732], ["H", 0.0845, 0.2631, 0.8991]]}, "definitions": "The barrier for holes is the channel's valence edge less the insulator's, and that for electrons is the insulator's conduction edge less the channel's. By our own rule, the glass's valence edge passes over one filled level for every 20 anions, which in oxides usually puts it 0.2 to 0.7 eV under the highest, and with nitrogen can put it further. Its conduction edge passes over up to as many empty levels that are spread over fewer than ten atoms.", "run_times": ["r²SCAN and HSE06 on the channel in our DFT code, 2 runs (3 to 12 atoms): 24 to 45 s each on 16 vCPUs (AMD EPYC, Intel Xeon).", "melt, quench and vibrations of the glass with PET-MAD, 6 runs (99 atoms): 858 to 1,550 s each on 4 vCPUs (AMD EPYC, Intel Xeon).", "r²SCAN relaxation of the glass in our DFT code, 6 runs (99 atoms): 121 to 575 s each on 16 vCPUs (AMD EPYC, Intel Xeon).", "levels of the glass in our DFT code, once with HSE06 and twice with dielectric-dependent PBE0, 6 runs (99 atoms): 457 to 883 s each on 16 vCPUs (AMD EPYC, Intel Xeon).", "melt and quench of the film with PET-MAD, 16 runs (129 atoms): 1,407 to 2,046 s each on 4 vCPUs (AMD EPYC, Intel Xeon).", "relaxation of the sheet on the film with PET-MAD and D3, 16 runs (165 atoms): 352 to 694 s each on 4 vCPUs (AMD EPYC, Intel Xeon).", "r²SCAN+rVV10 relaxation of the stack in our DFT code, 16 runs (165 atoms): 98 to 439 s each on 16 vCPUs (AMD EPYC, Intel Xeon)."]}